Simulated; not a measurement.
{"formula": "ZrRh", "space_group": "Pnma", "property": "dilute substitutional solute", "of": {"solute": "Sb"}, "method": {"name": "r²SCAN supercell, relaxed in a fixed cell and corrected for its strain", "program": "dft", "known_error": "In pure non-magnetic metals, plain r²SCAN missed 22 measured heats of solution by 0.13 eV on average and up to 0.5, 32 changes of volume by 0.6 Å³ and up to 3.8, with transition metals' the worst, and 18 bindings with a vacancy by 0.07 eV and up to 0.2, and all three heats at saturation were 0.3 to 0.7 eV too high; no compound was checked."}, "notes": ["One atom of Sb took the place of one of Rh or Zr in a supercell of 64 atoms that repeats every 10.9 Å, and the atoms were relaxed in the fixed cell. Each of two unlike sites was calculated."], "values": {"replaces": "Rh", "heat_of_solution_from_its_element_eV": -0.56, "chemical_potential_of_the_replaced_atom_for_that_heat_from_its_element_eV": -1.72, "heat_of_solution_at_saturation_eV": 1.4, "change_of_volume_Å3_per_solute_atom": 9.7}, "structure": {"cell": {"a": 6.147, "b": 4.475, "c": 5.261}, "sites": [["Zr", "4c", 0.1764, 0.25, 0.1409], ["Rh", "4c", 0.0467, 0.25, 0.67]], "relaxed_in": "r²SCAN", "starting_structure": "a calculated one from the Materials Project"}, "ground_state": {"method": "r²SCAN", "program": "dft", "energy_above_hull_meV_per_atom": 0, "magnetic_order": "none"}, "notes_on_the_results": {"notes": ["Its heat of solution on Rh is −0.56 eV, counted from rhombohedral Sb (space group R-3m), so dissolving it gives off heat. That is for the growth of the host that favours the solute most, with a chemical potential, counted from the element at 0 K, of −1.72 eV for Rh, in equilibrium with solid Zr₇Rh₃ from Alexandria. The heat would be −0.08 eV on Zr, in the growth that favours each. So those differences needn't be site preferences. The Sb prefers the site of Rh to that of Zr by 1.30 eV where the host is grown poorest in Rh, and the site of Zr to that of Rh by 0.34 eV where it is poorest in Zr. At saturation the heat on Rh is 1.40 eV, with chemical potentials, counted from the elements at 0 K, of −1.67 eV for Sb and −1.43 eV for Rh, in equilibrium with solid ZrRhSb from the Materials Project and solid Zr₆RhSb₂ (structure by analogy). That heat depends on how stable solid Zr₆RhSb₂ really is, for which only a predicted structure was used. The higher the heat at saturation, the less dissolves.", "With the Sb on Rh, relaxing moves the nearest atoms: 7 Zr by between 0.01 Å inwards and 0.25 Å outwards; 2 Rh by 0.06 Å inwards. The Sb ends 0.30 Å off the site, and as nearest neighbours has 7 Zr at 2.85 to 3.05 Å and 3 Rh at 2.87 to 2.94 Å. By the cell's stress and the host's bulk modulus, each atom of Sb would swell the crystal by 9.7 Å³, or 54% of a mean atom's volume. For the fixed cell's strain, 0.03 eV has been taken off its energy there. This state has no moments, and no run started with one on the solute.", "On Zr the Sb would change the volume by −1.4 Å³, and has 7 Rh at 2.68 to 2.90 Å.", "No site between the atoms was calculated. Each cell was relaxed again after the Sb had been pushed 0.3 Å off its place, so that no symmetry could hold it. That gained no more than 0.02 eV. A lower form may still have been missed. Zero-point motion and the entropy of vibrations are left out."]}, "run_times": {"this_property": ["Choice of a supercell: 2 s on 16 vCPUs (AMD EPYC).", "r²SCAN single point, 7 runs: from 13 s (8 atoms, 1,512 k-points) to 4.6 min (64 atoms, 189 k-points) on 16 vCPUs (AMD EPYC), summing to 13 min.", "r²SCAN relaxation in a fixed cell, 6 runs (64 atoms, 16 k-points): from 54 s (4 steps) to 94 s (5 steps) on 16 vCPUs (AMD EPYC), summing to 7.2 min.", "Together these used 5.3 vCPU-hours.", "Its runs, timed or not, include those on the perfect crystal, but not any shared ones behind its elements' energies and its competing phases."]}}